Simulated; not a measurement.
{"formula": "NbMo2Ge6", "space_group": "C222", "property": "Bader charges", "method": {"name": "r²SCAN, with Bader's analysis of the density", "program": "our DFT code", "known_error": "In our tests on over 100 crystals, our DFT code's and VASP's mean charges of an element differed by 0.01 e in the median, and by about 0.3 e at most, in perchlorates, where our DFT code's match a calculation with all the electrons."}, "notes": ["Sites are numbered by element in the order of the structure's list, and are given only where an element's atoms differ by 0.05 e or more.", "A Bader charge is not an oxidation state: in a salt it's usually smaller, and in an alloy it also counts how the atoms share the space.", "Our own script averages the atoms' charges, and gives any maximum of the density on a bond between two like atoms of a non-metal or metalloid to those atoms.", "Electrons between the atoms, as in an electride, count as an atom's unless the density has a maximum there."], "structure": {"cell": {"a": 4.896, "b": 8.422, "c": 6.728}, "sites": [["Nb", "2a", 0, 0, 0], ["Mo", "4k", 0.25, 0.25, 0.6655], ["Ge", "4g", 0, 0.3343, 0], ["Ge", "8l", 0.2473, 0.4166, 0.3352]], "relaxed_in": "r²SCAN", "starting_structure": "a calculated one from the Alexandria database"}, "values": {"mean_charges_e": {"Nb": 0.95, "Mo": 0.41, "Ge": -0.3}, "charges_of_unlike_sites_e": {"Ge1": -0.34, "Ge2": -0.28}, "mean_basin_volumes_Å3": {"Nb": 14.1, "Mo": 15.3, "Ge": 15.7}}, "ground_state": {"method": "r²SCAN", "program": "our DFT code", "energy_above_hull_meV_per_atom": 70, "magnetic_order": "none"}, "run_times": {"this_property": ["Our DFT code, r²SCAN single point with Bader charges (9 atoms, 600 k-points): 56 s on 4 vCPUs (AMD EPYC)."]}}